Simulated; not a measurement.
{"formula": "Sc2O3", "space_group": "Ia-3", "property": "the gap in a hybrid made for molecules, with unscreened exchange at long range", "method": {"name": "a long-range corrected hybrid, starting from the crystal as relaxed in r²SCAN", "program": "dft", "settings": {"hybrid": "LC-wPBE"}, "run_in": "LC-ωPBE", "as_run": ["The DFT code calculated the crystal as relaxed in r²SCAN, with no atom moved, in LC-ωPBE, which has no exact exchange at short range and 100% at long range, on PBE."], "in_general": "CAM-B3LYP (Yanai et al., 2004) and LC-ωPBE (Vydrov and Scuseria, 2006) lack a crystal's screening. Spin–orbit coupling and zero-point motion are left out. Allowing for those, in our tests CAM-B3LYP's gaps were 1 to 3 eV too wide in semiconductors and main-group oxides, and LC-ωPBE's 4 to 5, reaching 5 and 7 with partly filled d shells. CAM-B3LYP was within about 1 eV in alkali halides and alkaline-earth fluorides. The DFT code gives the levels and the moments. Our own scripts find the band edges, taking levels between the k-mesh's points from a like hybrid of shorter range."}, "notes": ["The DFT code calculated the crystal as relaxed in r²SCAN, with no atom moved, in LC-ωPBE, which has no exact exchange at short range and 100% at long range, on PBE."], "values": {"band_gap_by_LC-ωPBE_in_eV": 11.25}, "structure": {"cell": {"a": 9.836}, "sites": [["Sc", "8a", 0, 0, 0], ["Sc", "24d", 0.2859, 0, 0.25], ["O", "48e", 0.0955, 0.1415, 0.6311]], "relaxed_in": "r²SCAN", "starting_structure": "a measured one from the Crystallography Open Database"}, "notes_on_the_results": {"notes": ["Band gap (LC-ωPBE): 11.25 eV, direct, at Γ. r²SCAN's own gap is 4.44 eV, and direct."]}, "run_times": {"this_calculation": ["LC-ωPBE single point (40 atoms, 3×3×3 k-mesh): 61 s on 16 vCPUs (AMD EPYC).", "The DFT code, double-range-separated hybrid single point with band energies (40 atoms, 3×3×3 k-mesh, bands at 3 k-points): 4.9 min on 16 vCPUs (Intel Xeon).", "Together these used 95 vCPU-minutes."]}}